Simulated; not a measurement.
{"formula": "YRhAs", "space_group": "P-62m", "property": "optical response and colour of a metal", "method": {"name": "r²SCAN", "program": "dft", "known_error": "In our tests on 21 metals, its reflectance near 633 nm missed the measured one by 4 percentage points in the median, but by 19 to 28 in copper, TiN and AuAl₂, and in an earlier test by 38 in VN."}, "notes": ["The spectrum is that of independent particles, without local fields or spin–orbit coupling. The free electrons' damping isn't calculated, but taken as 0.1 eV. The transitions between bands are smeared by 0.1 eV, and their lifetimes, which would smooth peaks and dips, are left out.", "A reflectance is a flat surface's at normal incidence, and the colour is that of its mirror reflection in daylight. They and ε are means over polarisations. The film is free-standing and has that mean ε, and the sunlight is AM1.5G. The sphere is far smaller than the wavelength, and a value for a range is a mean over photon energy. The dip is the lowest clear local minimum from 390 to 750 nm, and its place is only rough.", "The lowest plasmon is taken as the first energy at which ε₁ rises through zero with an ε₂ under 2, or under 5 if that zero is sharp. The strongest peak of energy loss can lie far higher. Over 8 eV ε₁ often grazes zero, so the plasmon can be many eV wide, and another zero could have counted. Its energy hasn't been tested against measurement."], "caution": "The crystal's structure or ground state is in some doubt; see the notes after the results.", "structure": {"cell": {"a": 6.851, "c": 4.062}, "sites": [["Y", "3f", 0.4156, 0, 0], ["Rh", "3g", 0.7593, 0, 0.5], ["As", "1a", 0, 0, 0], ["As", "2d", "1/3", "2/3", 0.5]], "relaxed_in": "r²SCAN", "starting_structure": "a calculated one from the Alexandria database"}, "values": {"unscreened_plasma_energy_of_free_electrons_eV": 2.85, "least_unscreened_plasma_energy_over_polarisations_eV": 2.28, "polarisation_of_plasmon_and_onset": "along c", "lowest_plasmon_eV": 17.59, "interband_onset_eV": null, "reflectance_percent": {"450 nm": 41, "550 nm": 43, "633 nm": 44, "650 nm": 45}, "permittivity_at_633_nm": {"ε1": 6.5, "ε2": 14}, "dip_in_reflectance": {"wavelength_nm": 480, "reflectance_percent": 40}, "interband_ε2": {"0.5 eV": 33, "0.75 eV": 20, "1 eV": 9.9, "1.25 eV": 10, "1.5 eV": 14, "2 eV": 13, "3 eV": 16, "5 eV": 8.6}, "colour_CIELAB": {"L*": 71, "a*": 0, "b*": 2, "C*": 2}, "sunlight_absorbed_by_an_opaque_piece_percent": 54, "daylight_through_a_10_nm_film_percent": 31, "width_of_hyperbolic_range_eV": 0.0, "absorption_of_a_small_sphere_in_water_um2_per_um3": {"400 to 700 nm": 12, "700 to 1350 nm": 5.8}, "mean_interband_ε2_from_800_to_2500_nm": 16}, "ground_state": {"method": "r²SCAN", "program": "dft", "energy_above_hull_meV_per_atom": 47, "magnetic_order": "none"}, "notes_on_the_results": {"notes": ["The free electrons' plasma energy is 2.85 eV (2.3 across c and 3.7 along c). The plasmon is given for light polarised along c, where the crystal conducts best. That polarisation's ε₁ first rises through zero at 1.18 eV, but with an ε₂ of 13 that is too damped to count as a plasmon. The lowest zero that is sharp, or has little loss, is the plasmon at 17.59 eV.", "Up to 8 eV, the mean ε₂ of the transitions between bands has local peaks of 17 at 1.7 eV and 16 at 3.1 eV. For light polarised along c, the ε₂ of the transitions between bands is already over 1 at 0.3 eV, the lowest energy that is looked at, so no onset is given. A clear window, in which it stays under 1 just above the plasmon, is looked for only where the plasmon lies under 5 eV.", "At 633 nm, by axis, ε is 9.7 + 14i across c and −0.12 + 13i along c. Depending on the polarisation, it reflects 43% across c and 47% along c, a contrast of 4 points.", "Between 0.5 and 5 eV, a small sphere of it in water absorbs with its most prominent peak at 0.89 eV, where its cross-section for each volume is 6.5 μm² per μm³ and ε is 0.49 + 10i for the polarisation that absorbs most. By 5 eV that cross-section has risen further, to 53. The sphere's plasmon needs ε₁ near −3.5 and a small ε₂.", "From 4.83 eV to 5.40 eV, ε₁ is negative for one polarisation and positive for another, and that is the widest of several such stretches. But to count as hyperbolic it has to be larger in size than ε₂ in both, and no such range is 0.05 eV wide. Within that stretch it comes nearest at 5.04 eV, where ε is −1.5 + 8.9i across c and 1.9 + 7.0i along c.", "The remaining notes are on the crystal's structure and ground state.", "Another structure of this formula, one built by analogy with a form of CeRhAs, in space group Pnma, lies 5 meV per atom below the crystal."]}, "run_times": {"this_property": ["r²SCAN single point with independent-particle optics (9 atoms, 539 k-points, 145 bands, k·p interpolation between the k-points): 98 s on 4 vCPUs (AMD EPYC)."]}}